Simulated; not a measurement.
{"material": "I-42d SiO₂(001), distorted by relaxation, on Im-3m W(100)", "what": "A dielectric film's permittivity, and the inverse capacitance of its ideal interface, calculated in r²SCAN+rVV10", "check_against_measurements": "The interface capacitance from this method failed its check against measurements, so it is only an ideal, abrupt interface's and shouldn't be taken for a real device's. On six measured capacitors it did worse than guessing, being about 60 m²/F too low for two of amorphous Al₂O₃, for which sapphire stood in, and from 7 too low to 9 too high for the others. The permittivities were far better than guessing, but also missed the bars that were set beforehand: the static one through a few crystals with soft modes, and the electronic one narrowly.", "cell": {"method": "Both lattices are from r²SCAN+rVV10 in VASP, and the electrode is strained to fit the film. This is the pair's smallest fit, whose faces needn't be those that would grow. The learned potential PET-MAD, with D3's dispersion, relaxed 32 placings and chose the endings and how the two lie. r²SCAN+rVV10 in our DFT code then relaxed the stack to 0.01 eV/Å, within any symmetry that it nearly had, and with the electrode's last 3 Å held where that potential left it. The DFT runs have no spin. It wasn't searched for unstable modes, and nothing tests whether the two would react.", "film": {"bulk_lattice_lengths_A": [4.886, 4.886, 7.298], "atoms": 72, "thickness_between_outer_atoms_A": 21.1, "plane_at_the_interface_before_relaxing": "2 O"}, "electrode": {"bulk_lattice_lengths_A": [3.159, 3.159, 3.159], "atoms": 35, "thickness_between_outer_atoms_A": 9.6, "plane_at_the_interface_before_relaxing": "5 W", "strain_in_the_plane": "−2.2% and −2.2%"}, "shortest_distance_across": "2.04 Å, from the electrode's W to the film's O"}, "warnings": ["Some of these results are doubtful; see the notes after them."], "definitions": "The permittivity is along the film's normal. For a film of thickness t, 1/C per area is t/(ε ε₀) plus this one interface's inverse capacitance, and a capacitor's other interface adds its own. t counts from where the film would begin if all its atoms had the density of its middle, and each Å by which that plane is moved into the film adds 11.29/ε m²/F. A negative value only means that the film acts thinner than t. The added oxide thickness is the same quantity in Å of SiO₂. The electrode's imperfect screening is included. A small part of that, the Fermi level's rise within its bands, was worked out from its levels outside the program. Here t counts from 1.04 Å above the electrode's highest atom. Our DFT code's own output counts t from the input's dielectric_boundary, midway between the two sides, and lacks that small part, so it prints another value.", "with_relaxed_ions": {"method": "r²SCAN+rVV10, on 4×4 k-points with 0.15 eV of Gaussian smearing. A charged sheet over the film draws in 3×10¹² electrons per cm², and the values come from a straight line through the potential's change in the film. The ions relax in its field, at 0 K, with the film free along its normal and in shear but clamped in its plane. Constant forces cancel those that the first relaxation left.", "program": "Our DFT code (PAW, 500 eV)", "known_error": "The permittivity was a median of 4% from measurements at room temperature, on 39 crystals, but four of the five measured above 30 came out 18 to 110% too high. The inverse capacitance failed its check, and in trials on about 40 stacks a thicker film, a tighter relaxation or an electrode's finer k-mesh moved it by up to 0.8 m²/F, but for one that then fell into another structure.", "warnings": ["Some of these results are doubtful; see the notes after them."], "errors_from_the_lines_bend_and_any_leak_alone": {"permittivity": 0.1, "inverse_capacitance_m2_per_F": 0.8}, "static_permittivity": 4.12, "inverse_interface_capacitance_m2_per_F": -1.8, "added_oxide_thickness_A": -0.6, "notes_on_the_results": {"warnings": ["The gate stack's results may be far off because 0.2% of the carriers leaked into the film. Try fewer carriers or a smaller smearing width. If the film atoms closest to the channel are conducting, move dielectric_boundary past them.", "The gate stack's results may be inaccurate because the permittivity varies by 2.5% near the middle of the film. Use a thicker film of one material."]}}, "with_frozen_ions": {"method": "r²SCAN+rVV10, on 4×4 k-points with 0.15 eV of Gaussian smearing. A charged sheet over the film draws in 3×10¹² electrons per cm², and the values come from a straight line through the potential's change in the film. The ions are frozen.", "program": "Our DFT code (PAW, 500 eV)", "known_error": "The permittivity was 5% too high on average, against 36 measured crystals. This inverse capacitance wasn't compared with measurements. A k-mesh twice as fine moved it by up to 0.3 m²/F on ten electrodes. VASP repeated it within 0.5 on five of the six stacks that had a value in both codes.", "warnings": ["Some of these results are doubtful; see the notes after them."], "errors_from_the_lines_bend_and_any_leak_alone": {"permittivity": 0.006, "inverse_capacitance_m2_per_F": 0.2}, "electronic_permittivity": 2.25, "inverse_interface_capacitance_m2_per_F": -2.8, "added_oxide_thickness_A": -1.0, "notes_on_the_results": {"warnings": ["The gate stack's results may be far off because 0.2% of the carriers leaked into the film. Try fewer carriers or a smaller smearing width. If the film atoms closest to the channel are conducting, move dielectric_boundary past them."]}}, "bulk_crystal": {"method": "The dielectric response of the film's bulk crystal in r²SCAN+rVV10, along the film's normal, at 0 K and in a fixed cell", "program": "our DFT code", "known_error": "Against measurements, the electronic value was 5% too high on average (41 crystals). The static one was a median of 5% off (43), but up to 60% too high where a mode is soft, and over three times too high in rutile.", "pressure_at_this_lattice_GPa": -0.3, "static_permittivity": 4.02, "electronic_permittivity": 2.21}, "structure": {"about": "As relaxed above. The first 72 atoms are the film's.", "cell_in_the_plane_A": [[4.886, 4.886], [-4.886, 4.886]], "symbols": "O Si O O Si O O Si O O Si O O Si O O Si O O Si O O Si O O Si O O Si O O Si O O Si O O Si O O Si O O Si O O Si O O Si O O Si O O Si O O Si O O Si O O Si O O Si O O Si O W W W W W W W W W W W W W W W W W W W W W W W W W W W W W W W W W W W", "positions_A": "0.42 4.76 36.94; 0.24 6.22 36.48; 1.11 2.26 36.78; -1.15 6.94 36.46; -2.62 7.04 35.71; 2.28 3.45 34.77; -2.68 5.72 34.78; 2.45 4.54 33.62; 3.46 3.95 32.50; -4.08 5.42 32.59; -0.30 -0.15 31.64; 0.28 5.94 30.62; -0.04 3.41 31.18; -0.43 2.31 30.08; 0.88 1.77 29.29; -1.54 7.48 29.41; 2.15 2.21 28.41; 1.68 3.48 27.52; -2.23 5.90 27.46; 2.24 4.63 26.56; 3.42 4.01 25.64; -4.02 5.30 25.67; -0.30 -0.21 24.75; 0.30 5.86 23.18; 0.19 3.37 24.03; -0.33 2.21 23.04; 0.92 1.58 22.21; -1.56 7.54 22.26; 2.10 2.22 21.32; 1.46 3.52 20.62; -2.23 6.06 20.22; 1.93 4.69 19.62; 3.07 4.06 18.65; -4.22 5.06 18.88; 4.42 4.50 17.84; 0.17 3.46 16.99; -1.25 2.85 38.11; -0.27 3.17 36.99; 1.43 7.04 35.89; -0.95 3.17 35.45; -2.21 2.43 34.84; -2.84 3.35 33.66; 3.10 5.88 34.24; -2.76 4.95 33.37; -1.49 5.28 32.44; 1.02 4.96 32.99; -0.06 4.90 31.80; -1.06 1.02 30.81; 0.45 8.57 30.68; 0.01 7.29 29.79; 0.88 7.27 28.43; -1.50 2.95 29.06; 2.40 7.32 27.89; -2.40 3.42 26.62; 2.86 5.84 27.43; -2.53 4.96 26.19; -1.49 5.24 24.98; 1.04 5.23 25.66; 0.01 4.92 24.46; -0.97 0.99 23.88; 0.35 8.42 23.82; -0.01 7.36 22.66; 0.90 7.66 21.36; -1.44 2.86 22.07; -2.47 2.53 20.87; -2.18 3.50 19.60; 2.64 5.89 20.43; -2.62 4.97 19.10; -1.77 5.24 17.69; 0.62 5.25 18.85; -0.05 5.10 17.35; 0.25 8.08 17.05; -1.15 2.74 6.00; 2.76 5.66 7.46; -1.15 2.73 9.10; 2.76 5.66 10.69; -1.14 2.72 12.29; 2.74 5.69 13.90; -0.27 9.45 15.43; -2.13 5.67 6.00; -3.10 3.71 7.46; -2.13 5.66 9.10; -3.10 3.70 10.69; -2.13 5.65 12.27; -3.05 3.71 13.91; -0.93 2.70 15.46; 0.80 6.64 6.00; -0.17 4.68 7.46; 0.80 6.64 9.10; -0.17 4.69 10.69; 0.80 6.65 12.29; -0.18 4.69 13.90; 1.79 3.93 15.50; -0.17 9.58 6.00; -1.15 7.62 7.46; -0.18 9.57 9.10; -1.16 7.62 10.69; -0.17 9.57 12.30; -1.20 7.57 13.90; 0.66 6.70 15.57; 1.78 3.71 6.00; 0.80 1.75 7.46; 1.78 3.71 9.10; 0.80 1.75 10.70; 1.78 3.71 12.30; 0.82 1.73 13.94; -2.12 5.58 15.45"}, "notes_on_the_results": {"warnings": ["In the film's middle, bonds have changed by 0.00 Å rms and the spacing by −3.0%. So it is no longer quite the named crystal."]}, "run_times": ["structure search with the learned potential PET-MAD and D3 (107 atoms): 206 s on 16 vCPUs (AMD EPYC).", "r²SCAN+rVV10 relaxation of the stack in our DFT code (107 atoms): 1,763 s on 16 vCPUs (AMD EPYC).", "r²SCAN+rVV10 gating of the stack with frozen ions in our DFT code (107 atoms): 500 s on 16 vCPUs (AMD EPYC).", "r²SCAN+rVV10 gating of the stack with relaxed ions in our DFT code (107 atoms): 1,890 s on 32 vCPUs (AMD EPYC).", "r²SCAN+rVV10 dielectric response of the bulk crystal in our DFT code (6 atoms): 30 s on 16 vCPUs (AMD EPYC)."]}